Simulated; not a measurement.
{"material": "amorphous Si₃₄Se₆₆", "nominal_atomic_percent": {"Se": 66.0, "Si": 34.0}, "how_its_cells_were_made": "A learned potential (a NEP) cooled 6 melts of about 100 atoms (starting temperature 1200 K) at 0.7 K/ps, under 0.3 GPa, and another, PET-MAD, annealed them. VASP, in r²SCAN+rVV10 without spin, then relaxed each glass's atoms and volume at 0 K. The melts were cooled under a load, which was chosen to bring six trial glasses near their measured densities. So fast a quench leaves more disorder than a real glass has, and the composition may really crystallise or unmix.", "cell": "Number 1 of 6. One cell's values scatter about the glass's.", "atoms_in_the_cell": {"Se": 66, "Si": 34}, "structure": {"method": "A learned potential's quench, last relaxed in r²SCAN+rVV10 by our DFT code.", "cubic_cell_side_angstrom": 14.879, "positions_angstrom": {"Se": [[7.07, 2.34, 12.78], [0.95, 9.6, 8.78], [6.47, 10.45, 10.65], [11.72, 10.14, 14.38], [14.57, 1.22, 0.64], [1.97, 1.4, 14.81], [0.96, 7.21, 2.92], [8.18, 10.69, 7.08], [12.16, 4.92, 0.59], [12.67, 8.61, 10.59], [12.24, 8.0, 2.49], [10.48, 7.11, 5.82], [8.33, 11.47, 0.73], [9.15, 9.8, 3.65], [12.75, 4.68, 4.02], [14.71, 0.14, 12.0], [3.29, 1.51, 11.31], [5.0, 14.21, 2.69], [0.82, 3.76, 6.26], [8.65, 2.27, 1.09], [2.8, 2.21, 3.91], [7.59, 7.56, 8.99], [5.87, 14.3, 6.59], [14.74, 10.62, 1.42], [4.79, 9.86, 7.35], [6.78, 8.25, 0.95], [3.48, 7.58, 10.37], [9.0, 8.68, 12.6], [4.26, 10.0, 13.3], [0.64, 5.67, 9.39], [11.75, 1.7, 1.99], [0.45, 10.66, 12.46], [3.18, 13.01, 9.15], [14.31, 7.62, 13.9], [8.96, 14.3, 3.43], [8.64, 5.36, 14.3], [14.41, 13.36, 6.51], [3.49, 9.77, 2.04], [11.54, 5.93, 12.19], [10.94, 13.64, 6.98], [6.11, 6.78, 12.26], [9.09, 6.09, 2.81], [2.49, 1.22, 7.63], [2.72, 7.02, 6.32], [12.49, 13.16, 3.49], [6.61, 7.73, 5.19], [12.42, 10.17, 7.2], [4.72, 4.15, 6.73], [4.88, 2.52, 0.96], [14.78, 3.92, 12.92], [3.11, 6.81, 14.27], [11.75, 2.13, 13.04], [6.24, 14.09, 10.6], [14.09, 7.08, 6.31], [6.06, 11.37, 4.0], [6.56, 14.22, 14.48], [13.33, 12.25, 9.86], [1.0, 10.14, 4.88], [9.71, 12.23, 12.21], [3.05, 13.21, 12.72], [13.1, 1.59, 5.54], [6.5, 2.35, 4.39], [2.84, 12.98, 5.51], [9.6, 2.89, 4.79], [11.24, 13.85, 0.15], [9.48, 14.57, 11.98]], "Si": [[12.71, 12.39, 7.67], [6.43, 9.98, 5.76], [7.68, 7.34, 13.95], [4.03, 7.9, 12.52], [0.97, 7.87, 5.13], [10.99, 14.43, 2.36], [14.6, 8.57, 11.84], [8.37, 1.65, 3.29], [7.26, 0.08, 12.45], [10.81, 8.39, 0.71], [13.99, 1.79, 13.38], [7.35, 8.41, 11.04], [8.76, 7.69, 4.44], [10.77, 6.31, 14.33], [3.98, 14.25, 10.91], [4.97, 13.25, 4.79], [3.06, 2.95, 6.16], [11.18, 6.35, 3.75], [12.59, 14.26, 5.5], [4.81, 1.58, 3.09], [6.73, 9.67, 8.51], [3.66, 14.23, 7.25], [0.96, 5.82, 7.12], [1.32, 9.45, 2.75], [6.74, 1.59, 0.05], [10.22, 11.9, 14.45], [0.6, 9.54, 14.45], [1.16, 7.77, 10.15], [2.87, 9.05, 14.87], [12.57, 4.24, 13.32], [11.71, 2.63, 4.07], [13.6, 10.09, 9.13], [8.77, 9.36, 1.46], [1.97, 0.35, 12.78]]}}, "density": {"method": "The volume that VASP's r²SCAN+rVV10 gave after the learned potential's quench.", "known_error": "It was about 4% under the measured density in 32 chalcogenide glasses and films.", "g_per_cm3": 3.11}, "thermal_conductivity": {"method": "Calculated by the harmonic theory of Allen and Feldman, in r²SCAN+rVV10 without spin, by our plane-wave PAW DFT code. That relaxed the cell's atoms again at its volume, to 0.003 eV/Å, and found its force constants by perturbation theory, at 300 eV and Γ. They were interpolated to 4×4×4 wavevectors, with the long-ranged forces of the Born charges. A mode's diffusivity sums its couplings to the others by the heat flux, and we gave that sum's delta function a Gaussian's standard deviation of 0.51 meV, which is four spacings of the lower half of the modes. The modes have Bose–Einstein statistics, and the structure is frozen at every temperature. Anharmonicity, the long free paths of sound waves, any electrons' heat and a film's interfaces are left out.", "known_error": "It usually reads low, and it failed its check on changes. For about 35 chalcogenide glasses and films at room temperature, it gave a median of about 0.75 of the measured value, and 0.6 to 1.15 for eight in ten. Most bulk selenides read about 0.7, as did Ge₂Sb₂Te₅, the best-measured film, while one laboratory's films and two Te-rich glasses mostly read high. It followed the changes among bulk Ge–Ga–Se glasses, but among like tellurides it did worse than assuming none. Other temperatures are unchecked, and many such glasses soften or crystallise below 600 K.", "cautions": ["Some of these results are doubtful; see the notes after them."], "at_300_k_w_per_m_k": 0.163, "along_x_y_and_z_at_300_k_w_per_m_k": [0.139, 0.159, 0.192], "by_temperature_w_per_m_k": {"100 K": 0.126, "150 K": 0.142, "200 K": 0.152, "250 K": 0.159, "300 K": 0.163, "400 K": 0.168, "500 K": 0.171, "600 K": 0.173}, "notes_on_the_results": {"cautions": ["In this cell, some interpolated modes away from Γ are imaginary, and are left out."]}}, "dielectric_response": {"method": "Perturbation theory in r²SCAN+rVV10 by our DFT code, on one shifted k-point, with the ions' part from the harmonic modes at Γ. One soft mode can dominate that part in a cell.", "known_error": "These weren't checked against measurements, and defect levels in a quenched cell's gap can inflate them. In 99 chalcogenide cells the electronic constant was a median 6% above that of a method in VASP, and the static one 9%.", "electronic_dielectric_constant": 4.42, "static_dielectric_constant": 5.75, "mean_born_charges_e": {"Se": -1.09, "Si": 2.12}}, "run_times": ["r²SCAN+rVV10 relaxation, perturbation theory with a field and Allen–Feldman sums in our DFT code (100 atoms): 1,041 s on 16 vCPUs (AMD EPYC)."]}